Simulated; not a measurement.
{"film": "hydrogenated amorphous silicon carbide (SiC:H) with 42% H", "gas": "Ar", "method": "Plane-wave PAW DFT in VASP 6.6.1, at Γ, in fixed periodic cells with one neutral molecule or atom of the gas. The learned potential PET-MAD-S 1.6, with D3, proposed the sites and paths, and chose the optimiser's steps. Any structure here was then relaxed on r²SCAN+rVV10's own forces, with a cutoff of 400 eV and VASP's standard PAW datasets for most non-metals. Those settings also gave the vibrations, and leave multiple bonds such as N₂'s about 1% too long. Energies are single points at those structures, with more accurate datasets and a cutoff of 600 eV, in r²SCAN+rVV10, rev-vdW-DF2, PBE0-D3(BJ) and r²SCAN. The last lacks long-range dispersion, and any of them may prefer another site or path than the first's. Spin is assumed to be absent. Energies have no zero-point or thermal term, unless they say so.", "cells": "The film is modelled by 5 periodic cells, with no surface, which were chosen from 12 for a low energy and a wide gap. Each was built from chosen groups, with no dangling bond, by Wooten, Winer and Weaire's bond switching on our own rough springs, at a chosen 1.95 g/cm³, so its chemistry is assumed, and a deposited film has more defects. The learned potential PET-MAD-S 1.6 then relaxed each, with or without a brief anneal, and kept whichever of 70 or more local disturbances lowered it, and r²SCAN+rVV10 relaxed it to zero stress. This case tried 5 of them, with their atoms relaxed again in VASP.", "check_against_measurements": "This case has no verdict of its own. r²SCAN+rVV10's medians, with zero-point energy, were compared with measurements by marks that were set beforehand. Plain, melt-quenched amorphous SiO₂ passes, against silica glass. For He, Ne, H₂, O₂, Ar and N₂ the barriers to diffusion are off by 0.11 eV (14%) on average, and the permeabilities, at 200 to 1,000 °C, by a factor of 5. With Kr too, the permeabilities' activation energies are off by 0.16 eV (19%). Ar's barriers are too high, and O₂'s and N₂'s too low. SiO₂ of ordinary density that was built by bond switching is too open: its permeabilities are about 30 times too high, and their activation energies just miss their mark of 25%. A looser set of four barriers to diffusion, whose real films may differ from these cells, is off by 44%, and misses its mark of 35%. He's in amorphous ZrSiO₄ is within 1%, and water's is too low by under 10% in SiO₂ and by about a quarter in porous SiCOH, but H₂'s in hydrogenated carbon is six times too high. Against membranes that probably have pores or defects, with no mark, the activation energies of He and H₂ in SiC:H are six to eight times too high, and in the most methylated SiCOH, He's is about 20% too high and CO₂'s a third of the measured one. So a deposited film may pass a gas far more easily than these cells do.", "known_errors": "These are of the barrier to permeation in r²SCAN+rVV10, with percentages of the values' mean size. A case's cells scatter by 0.42 eV (37%) on average, as a standard deviation, so a median of five is itself rough. In cells of 22 films, nearly all of light elements, eight k-points or single points in a second code (our DFT code) each moved it by under 0.01 eV (under 1%) on average. Relaxing at the final settings moved it by 0.02 eV (1%), mostly through one cell that fell by a fifth. In the learned potential, eight copies of the cell with one molecule lowered it by 0.04 eV (3%) on average, and by up to 0.12 eV, in the 20 that converged. A harder search from another seed gave the same value, to 0.03 eV, in 24 of 28 cells, a lower one in two, a higher one in one, and no path in one. ", "film_alone": {"atoms_in_a_cell": {"Si": 40, "C": 44, "H": 60}, "density_g_per_cm3": 1.96, "median_gap_at_Γ_eV": {"r²SCAN+rVV10": 3.07, "rev-vdW-DF2": 2.79, "PBE0-D3(BJ)": 4.47, "r²SCAN": 3.1}}, "definitions": "A cell's path is the lowest that was found on which the gas can go on without end, in any one direction, through the periodic film. A window is a narrow place between two voids, and a top is a maximum of the energy along a path. The barrier to permeation is the highest top's energy minus the free gas's, and is negative where the whole path lies below that. The barrier to diffusion is that top's energy minus the cell's lowest site's, for a gas that has come to equilibrium among the sites. The gas has to stay whole, with no new covalent bond, though it may bind to a metal's ion, and H₂O, NH₃, HF and H₂ to any cation. Nothing here includes pinholes, cracks, grain boundaries, pores wider than a cell or transport after a reaction, any of which can carry far more in a real film. The potential searched the windows, dropping any hop in which the gas reacts, and it alone shows that a path joins up. DFT converged those of its tops that could be the highest, and their rivals, and then relaxed to both sides of the highest. A ring is a loop of the film's bonds at that top. The gas is followed in straight lines from the top to the minima on both sides, and may cross the smallest ring well before or after the top, which counts only if that ring is still whole. A larger ring is also named if one was found around the gas at the top. A top's lowest vibration is taken for the one along the path, and is left out. The gas's vibrations are harmonic, with the film held. One whose force constant is negative or under 0.05 eV/Å² is listed as soft, and is raised to that wherever it's used. The film's strain energy is that of its atoms as they stand, with the gas taken away, minus the relaxed film's. Two of the film's atoms count as bonded up to 0.33 Å beyond their covalent radii's sum, but not a metal to a metal, Si or Ge, nor two cations that only share an edge. A bond is listed as broken or made only if their distance also changes by more than 0.5 Å.", "cells_with_a_value": 5, "median_barrier_to_permeation_eV": {"r²SCAN+rVV10": 2.21, "rev-vdW-DF2": 2.24, "PBE0-D3(BJ)": 2.12, "r²SCAN": 2.44}, "methods_with_dispersion_agree_on_that": {"on_the_sign": true, "spread_eV": 0.12, "as_a_percent_of_r²SCAN+rVV10's": 5}, "median_barrier_to_diffusion_eV": {"r²SCAN+rVV10": 2.04, "rev-vdW-DF2": 2.0, "PBE0-D3(BJ)": 1.87, "r²SCAN": 2.03}, "r²SCAN+rVV10's_medians_with_the_gas's_zero-point_energy_eV": {"permeation": 2.24, "diffusion": 2.04}, "rough_permeability": {"about": "By transition-state theory at each cell's highest top alone: (kT/h) × (q_top/q_gas) × exp(−E/kT) × L²/(3V) ÷ RT. E is the barrier to permeation with no zero-point energy, L the path's repeat and V the cell's volume. q_top is the partition function of the gas's vibrations there, less the lowest, and q_gas the free ideal gas's in a unit volume, both from the bottoms of their wells. Every method takes r²SCAN+rVV10's vibrations. For a dilute gas, the flux through a film is this times the difference in pressure, divided by the thickness. It leaves out other paths and tops, tunnelling, the film's own motion and any change in the film on heating. It's therefore uncertain by a power of ten at best, and by many where the barrier is high, the film is cold or the cells differ.", "median_log10_of_mol_per_m_s_Pa": {"25 °C": {"r²SCAN+rVV10": -52.0, "rev-vdW-DF2": -52.4, "PBE0-D3(BJ)": -50.3, "r²SCAN": -55.8}, "200 °C": {"r²SCAN+rVV10": -38.0, "rev-vdW-DF2": -38.3, "PBE0-D3(BJ)": -36.9, "r²SCAN": -40.4}, "400 °C": {"r²SCAN+rVV10": -30.9, "rev-vdW-DF2": -31.1, "PBE0-D3(BJ)": -30.2, "r²SCAN": -32.6}}, "r²SCAN+rVV10's_in_each_cell": {"25 °C": [-57.3, -55.1, -34.7, -52.0, -37.6], "200 °C": [-41.4, -40.0, -27.1, -38.0, -28.9], "400 °C": [-33.4, -32.3, -23.2, -30.9, -24.5]}}, "by_cell": {"cell 1": {"search": "The potential tried 72 windows and relaxed 23 hops among 18 sites, in 16,313 force calls. The path repeats after 11.2 Å. DFT was run at 1 of its 9 tops, and at 1 of rival paths.", "highest_top": {"energy_above_the_free_gas_eV": {"r²SCAN+rVV10": 2.52, "rev-vdW-DF2": 2.53, "PBE0-D3(BJ)": 2.44, "r²SCAN": 2.78}, "r²SCAN+rVV10": {"it_is": "the highest of a few structures that were relaxed across the path, as no saddle converged near the proposed one", "zero-point_energy_above_the_free_gas's_eV": 0.03, "gas's_wavenumbers_per_cm": [220, 260], "nearest_contacts_Å": "Ar···H 2.23, Ar···H 2.27, Ar···H 2.32, Ar···H 2.46, Ar···H 2.58, Ar···C 2.69", "gas's_Bader_charge": -0.03, "from_its_centre_to_the_untouched_film's_nearest_atom_Å": 0.98, "film's_largest_move_Å": "H 1.37", "film's_strain_energy_eV": 1.59, "film's_bonds_changed": "none", "film's_atoms_within_4_Å_of_that_centre": "H -2.04 -0.11 -0.91; H 0.21 0.18 2.26; H 0.56 -0.08 -2.25; H -0.78 -1.40 1.86; H -1.50 -1.77 -1.12; C 1.15 0.71 2.32; C 1.48 0.50 -2.23; C -2.35 -1.14 -0.84; H -1.22 2.45 1.30; H 1.64 -2.38 -1.04; Si 1.49 2.23 -1.55; H -2.77 1.52 0.00; C -1.80 -1.36 2.26; Si 1.23 2.46 1.69; Si 2.69 -0.20 1.83; H -0.82 -3.20 0.21; H -1.91 -0.37 2.71; Si 2.98 -0.41 -1.55; C 2.25 2.54 0.11; C 3.24 -1.14 0.27; Si -3.02 -1.52 0.84; C -0.46 3.23 1.44; H 1.34 0.77 3.40; H -0.33 -1.61 -3.38; H 1.77 0.63 -3.28; C 0.05 3.42 -1.67"}}, "barrier_to_diffusion_eV": {"r²SCAN+rVV10": 2.51, "rev-vdW-DF2": 2.45, "PBE0-D3(BJ)": 2.4, "r²SCAN": 2.5}, "the_step_across_that_top_in_r²SCAN+rVV10": {"gas's_move_Å": 6.7, "film's_largest_move_Å": 0.6, "smallest_ring_found_that_the_gas_passes_through": "Si₁₃C₁₁", "top_above_the_minima_on_its_two_sides,_at_the_relaxations'_settings_eV": [1.43, 2.51]}}, "cell 2": {"search": "The potential tried 71 windows and relaxed 11 hops among 21 sites, in 10,816 force calls. The path repeats after 10.9 Å. DFT was run at 1 of its 5 tops, and at 0 of rival paths.", "highest_top": {"energy_above_the_free_gas_eV": {"r²SCAN+rVV10": 2.39, "rev-vdW-DF2": 2.43, "PBE0-D3(BJ)": 2.23, "r²SCAN": 2.63}, "r²SCAN+rVV10": {"it_is": "a converged saddle", "zero-point_energy_above_the_free_gas's_eV": 0.03, "gas's_wavenumbers_per_cm": [200, 260], "nearest_contacts_Å": "Ar···H 2.23, Ar···H 2.28, Ar···H 2.37, Ar···H 2.53, Ar···H 2.59, Ar···C 2.75", "gas's_Bader_charge": -0.04, "from_its_centre_to_the_untouched_film's_nearest_atom_Å": 1.4, "film's_largest_move_Å": "H 1.01", "film's_strain_energy_eV": 1.14, "film's_bonds_changed": "none", "film's_atoms_within_4_Å_of_that_centre": "H 1.95 -0.14 -1.06; H 0.39 1.37 1.78; H -0.10 -0.57 -2.29; H -1.79 -0.48 -1.71; H -0.47 -1.21 2.24; C -2.53 -0.58 -0.90; Si -2.03 -1.89 0.36; H 0.00 -2.73 -0.74; Si 2.72 0.79 -0.22; H 2.17 -0.88 1.67; C -1.51 -1.48 2.13; H 2.08 0.79 2.04; Si -0.77 2.21 2.05; C 2.74 0.04 1.57; Si -3.00 1.12 -0.14; H 1.59 2.63 1.07; C 0.48 -0.62 -3.21; H 1.52 -0.43 -2.93; C -1.02 -3.12 -0.63; C -1.93 2.67 0.60; C 2.29 2.56 0.23; H -1.59 2.50 -2.10; Si -2.59 -0.01 2.64; H 1.92 3.17 -0.59"}}, "barrier_to_diffusion_eV": {"r²SCAN+rVV10": 2.04, "rev-vdW-DF2": 2.0, "PBE0-D3(BJ)": 1.87, "r²SCAN": 2.03}, "the_step_across_that_top_in_r²SCAN+rVV10": {"gas's_move_Å": 4.4, "film's_largest_move_Å": 0.6, "smallest_ring_found_that_the_gas_passes_through": "Si₁₂C₁₂", "top_above_the_minima_on_its_two_sides,_at_the_relaxations'_settings_eV": [1.29, 2.04]}}, "cell 3": {"search": "The potential tried 72 windows and relaxed 36 hops among 20 sites, in 18,357 force calls. The path repeats after 11.3 Å. DFT was run at 2 of its 5 tops, and at 2 of rival paths.", "highest_top": {"energy_above_the_free_gas_eV": {"r²SCAN+rVV10": 1.2, "rev-vdW-DF2": 1.3, "PBE0-D3(BJ)": 1.1, "r²SCAN": 1.41}, "r²SCAN+rVV10": {"it_is": "a converged saddle", "zero-point_energy_above_the_free_gas's_eV": 0.02, "gas's_wavenumbers_per_cm": [140, 230], "nearest_contacts_Å": "Ar···H 2.16, Ar···H 2.22, Ar···H 2.32, Ar···H 2.51, Ar···H 2.53, Ar···H 2.53", "gas's_Bader_charge": -0.02, "from_its_centre_to_the_untouched_film's_nearest_atom_Å": 1.51, "film's_largest_move_Å": "H 1.25", "film's_strain_energy_eV": 0.49, "film's_bonds_changed": "none", "film's_atoms_within_4_Å_of_that_centre": "H -1.77 -1.21 0.25; H 0.84 -2.02 -0.40; H 0.85 2.15 0.06; H 2.21 1.12 -0.42; H -1.96 0.67 -1.44; H -1.32 1.37 1.67; H 1.13 1.42 1.93; C 1.79 2.13 -0.45; C -2.09 -2.22 0.47; H 1.61 2.36 -1.51; C -1.97 0.57 -2.53; H -1.58 -2.55 1.38; H -0.70 3.22 -0.52; H -0.11 -1.41 -3.07; H -1.22 1.27 -2.93; Si -0.87 2.76 1.93; C 0.93 2.32 2.52; Si 1.37 -3.37 -0.55; H 3.19 0.29 1.93; Si -1.57 -1.12 -3.25; H -3.71 -0.09 -0.73; H 1.29 -3.14 1.86; H 2.03 -2.27 -2.45; C -1.21 3.72 0.32; H -3.14 -0.41 2.37; Si -1.82 -3.42 -0.91"}}, "barrier_to_diffusion_eV": {"r²SCAN+rVV10": 1.33, "rev-vdW-DF2": 1.39, "PBE0-D3(BJ)": 1.21, "r²SCAN": 1.32}, "the_step_across_that_top_in_r²SCAN+rVV10": {"gas's_move_Å": 4.0, "film's_largest_move_Å": 2.2, "smallest_ring_found_that_the_gas_passes_through": "Si₁₃C₁₃", "top_above_the_minima_on_its_two_sides,_at_the_relaxations'_settings_eV": [1.34, 0.28]}}, "cell 4": {"search": "The potential tried 72 windows and relaxed 14 hops among 16 sites, in 10,392 force calls. The path repeats after 11.3 Å. DFT was run at 1 of its 2 tops, and at 1 of rival paths.", "highest_top": {"energy_above_the_free_gas_eV": {"r²SCAN+rVV10": 2.21, "rev-vdW-DF2": 2.24, "PBE0-D3(BJ)": 2.12, "r²SCAN": 2.44}, "r²SCAN+rVV10": {"it_is": "a converged saddle", "zero-point_energy_above_the_free_gas's_eV": 0.03, "gas's_wavenumbers_per_cm": [150, 270], "nearest_contacts_Å": "Ar···H 2.09, Ar···H 2.25, Ar···H 2.38, Ar···H 2.46, Ar···H 2.61, Ar···C 2.67", "gas's_Bader_charge": -0.03, "from_its_centre_to_the_untouched_film's_nearest_atom_Å": 1.56, "film's_largest_move_Å": "H 1.26", "film's_strain_energy_eV": 1.27, "film's_bonds_changed": "none", "film's_atoms_within_4_Å_of_that_centre": "H 1.55 -1.16 -0.81; H -1.00 1.76 -0.99; H -0.28 2.29 0.56; H 1.23 -1.72 1.24; H -1.61 -1.49 -1.41; C -0.50 2.58 -0.47; H -1.61 1.13 1.91; H 1.84 0.77 -1.93; Si -0.03 -2.44 1.55; C 1.79 -2.01 -1.42; C -1.72 -1.66 1.90; H -0.52 -1.23 -2.78; C -1.05 -1.99 -2.20; Si -1.91 -0.02 2.80; H 2.15 -0.09 2.63; H 2.76 2.08 -0.08; Si 0.27 -3.14 -1.48; H -1.25 3.37 -0.40; H -3.56 -0.58 0.30; Si 1.00 3.34 -1.34; C -0.23 -3.80 0.29; C 2.60 0.67 -2.72; H -0.32 0.80 -3.79; Si -3.30 -1.89 0.96"}}, "barrier_to_diffusion_eV": {"r²SCAN+rVV10": 2.51, "rev-vdW-DF2": 2.54, "PBE0-D3(BJ)": 2.39, "r²SCAN": 2.52}, "the_step_across_that_top_in_r²SCAN+rVV10": {"gas's_move_Å": 6.3, "film's_largest_move_Å": 1.0, "smallest_ring_found_that_the_gas_passes_through": "Si₉C₉", "top_above_the_minima_on_its_two_sides,_at_the_relaxations'_settings_eV": [2.52, 1.53]}}, "cell 5": {"search": "The potential tried 72 windows and relaxed 16 hops among 22 sites, in 11,345 force calls. The path repeats after 11.1 Å. DFT was run at 2 of its 8 tops, and at 2 of rival paths.", "highest_top": {"energy_above_the_free_gas_eV": {"r²SCAN+rVV10": 1.36, "rev-vdW-DF2": 1.45, "PBE0-D3(BJ)": 1.27, "r²SCAN": 1.59}, "r²SCAN+rVV10": {"it_is": "a converged saddle", "zero-point_energy_above_the_free_gas's_eV": 0.03, "gas's_wavenumbers_per_cm": [150, 260], "nearest_contacts_Å": "Ar···H 2.02, Ar···H 2.43, Ar···H 2.51, Ar···H 2.52, Ar···H 2.52, Ar···C 2.79", "gas's_Bader_charge": -0.03, "from_its_centre_to_the_untouched_film's_nearest_atom_Å": 1.6, "film's_largest_move_Å": "H 1.24", "film's_strain_energy_eV": 0.55, "film's_bonds_changed": "none", "film's_atoms_within_4_Å_of_that_centre": "H -1.92 -0.58 0.25; H 0.46 -1.56 1.81; H 2.40 -0.35 -0.66; H 1.26 1.66 1.41; H 0.38 0.41 -2.46; C 2.57 0.71 -0.85; H -0.95 1.97 1.74; H -0.40 2.78 0.16; C -2.70 -0.92 -0.40; C 0.95 -1.10 2.67; Si 2.58 1.52 0.78; H 1.86 -2.35 -0.95; Si 1.71 1.05 -2.45; H -1.60 -0.28 -2.91; H -1.87 -1.60 2.27; C -0.55 2.03 2.75; Si 0.16 0.43 3.46; Si -2.49 -1.27 -2.27; C -0.01 3.77 -0.06; H -3.30 1.63 -1.21; H 0.72 -1.78 3.51"}}, "barrier_to_diffusion_eV": {"r²SCAN+rVV10": 1.3, "rev-vdW-DF2": 1.33, "PBE0-D3(BJ)": 1.21, "r²SCAN": 1.3}, "the_step_across_that_top_in_r²SCAN+rVV10": {"gas's_move_Å": 4.8, "film's_largest_move_Å": 0.5, "smallest_ring_found_that_the_gas_passes_through": "our search found none, but can miss a large one", "top_above_the_minima_on_its_two_sides,_at_the_relaxations'_settings_eV": [0.54, 0.91]}}}, "run_times": ["r²SCAN+rVV10 relaxation and vibrations of the free gas, in VASP (1 atoms): 98 s on 16 vCPUs (Intel Xeon).", "single points in r²SCAN+rVV10, then rev-vdW-DF2, then r²SCAN, then PBE0-D3(BJ), in VASP, 16 runs (1 to 145 atoms): 177 to 1,477 s each on 16 vCPUs (AMD EPYC, Intel Xeon).", "r²SCAN+rVV10 relaxation of the film alone, in VASP, 10 runs (144 atoms): 176 to 422 s each on 16 vCPUs (AMD EPYC, Intel Xeon).", "the search for sites and paths with the learned potential PET-MAD-S 1.6, 5 runs (145 atoms): 1,363 to 2,656 s each on 16 vCPUs (AMD EPYC, Intel Xeon).", "r²SCAN+rVV10 relaxation of the gas at a site, in VASP, 14 runs (145 atoms): 131 to 524 s each on 16 vCPUs (AMD EPYC, Intel Xeon).", "r²SCAN+rVV10 search for the saddle at a top, in VASP, 13 runs (145 atoms): 311 to 833 s each on 16 vCPUs (AMD EPYC, Intel Xeon).", "r²SCAN+rVV10 relaxations from both sides of the highest top, in VASP, 5 runs (145 atoms): 1,122 to 1,596 s each on 16 vCPUs (AMD EPYC, Intel Xeon).", "single points in r²SCAN+rVV10, in VASP, 10 runs (144 atoms): 195 to 296 s each on 16 vCPUs (AMD EPYC, Intel Xeon).", "r²SCAN+rVV10 vibrations of the gas in the held film, in VASP, 10 runs (145 atoms): 372 to 752 s each on 16 vCPUs (AMD EPYC, Intel Xeon)."]}